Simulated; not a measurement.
{"series": "Core levels after a step on α-cristobalite SiO₂(101) with 4.9 single silanols per nm²: first VCl₄ binds at O–H and loses Cl as HCl; and in this step HY replaces the grafted group's Cl with Y, releasing HCl", "what_changes": "the molecule HY", "about": "These values are gathered from the members' own records, and the series may have further members that aren't given here. A pair of members is compared in the methods that have both. The methods disagree on it if two put it in opposite orders, each by more than any stated margin, and it's otherwise too close to tell if one is within that margin. Signs are counted likewise. A percentage is null where the mean size is within the margin. Agreement between methods doesn't show that they're right.", "quantities": [{"quantity": "V 2p3/2 binding energy from the clean face's vacuum level, in eV", "methods_and_checks": ["Plane-wave PAW DFT in VASP 6.6.1, as the difference of total energies with and without a core hole, corrected on a surface for the hole's periodic images. Each functional takes the same structure, which r²SCAN+rVV10 in our DFT code relaxed, mostly from a learned potential's proposal. Each element's binding energies are tied to one measured line, so the functionals' agreement on their size shows little, and it's their changes between members that test them. The runs have a frozen core, and on our test molecules r²SCAN's 2p shifts of Al, Si, P and S were on average 6 to 7% larger than all-electron PySCF's, by up to 0.6 eV, and some metals' were off by as large a share or more. A small shift whose initial- and final-state parts nearly cancel can be off by a larger one. A member with unlike atoms of an element gives the sort that its note names. Unless the quantity names an element, that atom can be of another element from one member to the next, as the one that binds comes first. Outside metals each face has its own zero, its vacuum level, so a change of binding energy between faces includes that of their potentials, and spectra wouldn't show it as it stands. Members can differ in their site and coverage, and their own records have the known errors."], "members": [{"member": "H₂O", "note": "2p3/2 of V in Cl2HOV, bonded to O and 2 Cl, and to O of the surface; its own record has a doubt; its sort is unchecked against measurements. Its energy was slow to settle, probably as electrons drifted into a level that the hole pulls down, so every functional's value may include some or all of that transfer. Its values, but for PBEsol's, are from a second start, which stops sooner, with less transfer of electrons, and where a transfer is real the first may be the better.", "r²SCAN": 522.51, "HSE06": 522.53, "PBEsol": 522.0}, {"member": "NH₃", "note": "2p3/2 of V in Cl2H2NV, bonded to N and 2 Cl, and to O of the surface; its own record has a doubt; its sort is unchecked against measurements. Its energy was slow to settle, probably as electrons drifted into a level that the hole pulls down, so every functional's value may include some or all of that transfer. Its values, but for PBEsol's, are from a second start, which stops sooner, with less transfer of electrons, and where a transfer is real the first may be the better.", "r²SCAN": 522.14, "HSE06": 521.87, "PBEsol": 521.72}], "agreement": {"margin": 0.1, "all methods": {"on_each_member's_sign": {"agree": 2, "disagree": 0}, "on_each_pair's_order": {"agree": 1, "disagree": 0}}, "HSE06 against r²SCAN": {"on_each_member's_sign": {"agree": 2, "disagree": 0}, "on_each_pair's_order": {"agree": 1, "disagree": 0}, "mean_difference": -0.125, "mean_absolute_difference_as_percent_of_the_mean_size": 0.0, "mean_absolute_difference_in_changes_between_members_as_percent_of_their_mean_size": 78.4}, "PBEsol against r²SCAN": {"on_each_member's_sign": {"agree": 2, "disagree": 0}, "on_each_pair's_order": {"agree": 1, "disagree": 0}, "mean_difference": -0.465, "mean_absolute_difference_as_percent_of_the_mean_size": 0.1, "mean_absolute_difference_in_changes_between_members_as_percent_of_their_mean_size": 24.3}}}, {"quantity": "Cl 2p3/2 binding energy from the clean face's vacuum level, in eV", "methods_and_checks": ["Plane-wave PAW DFT in VASP 6.6.1, as the difference of total energies with and without a core hole, corrected on a surface for the hole's periodic images. Each functional takes the same structure, which r²SCAN+rVV10 in our DFT code relaxed, mostly from a learned potential's proposal. Each element's binding energies are tied to one measured line, so the functionals' agreement on their size shows little, and it's their changes between members that test them. The runs have a frozen core, and on our test molecules r²SCAN's 2p shifts of Al, Si, P and S were on average 6 to 7% larger than all-electron PySCF's, by up to 0.6 eV, and some metals' were off by as large a share or more. A small shift whose initial- and final-state parts nearly cancel can be off by a larger one. A member with unlike atoms of an element gives the sort that its note names. Unless the quantity names an element, that atom can be of another element from one member to the next, as the one that binds comes first. Outside metals each face has its own zero, its vacuum level, so a change of binding energy between faces includes that of their potentials, and spectra wouldn't show it as it stands. Members can differ in their site and coverage, and their own records have the known errors."], "members": [{"member": "H₂O", "note": "2p3/2 of Cl in Cl2HOV, bonded to V; its sort is unchecked against measurements", "r²SCAN": 204.62, "HSE06": 204.69, "PBEsol": 204.63}, {"member": "NH₃", "note": "2p3/2 of Cl in Cl2H2NV, bonded to V; its sort is unchecked against measurements", "r²SCAN": 204.89, "HSE06": 204.95, "PBEsol": 204.89}], "agreement": {"margin": 0.1, "all methods": {"on_each_member's_sign": {"agree": 2, "disagree": 0}, "on_each_pair's_order": {"agree": 1, "disagree": 0}}, "HSE06 against r²SCAN": {"on_each_member's_sign": {"agree": 2, "disagree": 0}, "on_each_pair's_order": {"agree": 1, "disagree": 0}, "mean_difference": 0.065, "mean_absolute_difference_as_percent_of_the_mean_size": 0.0, "mean_absolute_difference_in_changes_between_members_as_percent_of_their_mean_size": 3.7}, "PBEsol against r²SCAN": {"on_each_member's_sign": {"agree": 2, "disagree": 0}, "on_each_pair's_order": {"agree": 1, "disagree": 0}, "mean_difference": 0.005, "mean_absolute_difference_as_percent_of_the_mean_size": 0.0, "mean_absolute_difference_in_changes_between_members_as_percent_of_their_mean_size": 3.7}}}, {"quantity": "shift from the substrate's own line, of a surface atom that the species has changed, in eV", "methods_and_checks": ["Plane-wave PAW DFT in VASP 6.6.1, as the difference of total energies with and without a core hole, corrected on a surface for the hole's periodic images. Each functional takes the same structure, which r²SCAN+rVV10 in our DFT code relaxed, mostly from a learned potential's proposal. Each element's binding energies are tied to one measured line, so the functionals' agreement on their size shows little, and it's their changes between members that test them. The runs have a frozen core, and on our test molecules r²SCAN's 2p shifts of Al, Si, P and S were on average 6 to 7% larger than all-electron PySCF's, by up to 0.6 eV, and some metals' were off by as large a share or more. A small shift whose initial- and final-state parts nearly cancel can be off by a larger one. A member with unlike atoms of an element gives the sort that its note names. Unless the quantity names an element, that atom can be of another element from one member to the next, as the one that binds comes first. Outside metals each face has its own zero, its vacuum level, so a change of binding energy between faces includes that of their potentials, and spectra wouldn't show it as it stands. Members can differ in their site and coverage, and their own records have the known errors."], "members": [{"member": "H₂O", "note": "1s of surface O bonded to Si, and to V of the species; its sort is unchecked against measurements", "r²SCAN": -0.61, "HSE06": -0.56, "PBEsol": -0.56}, {"member": "NH₃", "note": "1s of surface O bonded to Si, and to V of the species; its sort is unchecked against measurements", "r²SCAN": -0.63, "HSE06": -0.62, "PBEsol": -0.56}], "agreement": {"margin": 0.1, "all methods": {"on_each_member's_sign": {"agree": 2, "disagree": 0}, "on_each_pair's_order": {"agree": 0, "disagree": 0, "too_close_to_tell": 1}}, "HSE06 against r²SCAN": {"on_each_member's_sign": {"agree": 2, "disagree": 0}, "on_each_pair's_order": {"agree": 0, "disagree": 0, "too_close_to_tell": 1}, "mean_difference": 0.03, "mean_absolute_difference_as_percent_of_the_mean_size": 4.8, "mean_absolute_difference_in_changes_between_members_as_percent_of_their_mean_size": null}, "PBEsol against r²SCAN": {"on_each_member's_sign": {"agree": 2, "disagree": 0}, "on_each_pair's_order": {"agree": 0, "disagree": 0, "too_close_to_tell": 1}, "mean_difference": 0.06, "mean_absolute_difference_as_percent_of_the_mean_size": 9.7, "mean_absolute_difference_in_changes_between_members_as_percent_of_their_mean_size": null}}}]}